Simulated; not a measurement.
{"formula": "MnCo3", "space_group": "Immm", "property": "magnetic ground state among collinear orders", "method": {"name": "r²SCAN", "program": "dft", "known_error": "On metals of V to Ni other than oxides and halides in our tests, it told rightly whether a magnet has a net moment or is an antiferromagnet in 82 of 96, made strong magnets' net moments 14% too large on average, and gave moments to 13 of 22 that have no magnetic order. Its competing phases and elements may have used any of our builds. Put on one zero, their energies agreed within 0.13 meV per atom in nine of ten, but about one magnetic run in fifty ended in another state."}, "notes": ["The moments are spins alone, and a site's is that within a sphere whose radius is about 0.4 of its atom's shortest bond.", "A label such as Co1 counts that element's sites, in the structure's order.", "Moments that are too large can reverse the polarisation's sign, as they do in iron.", "In our tests r²SCAN made most magnetic metals' net moments too large, a few by over half. A weak moment can be several times too large, and even a large one may not be real."], "caution": "Some of these results are doubtful; see the notes after them.", "values": {"magnetic_order": "ferromagnetic", "kind_of_order_is_decided_in_this_method": true, "net_moment_μB_per_formula_unit": 9.07, "magnetisation_T": 2.29, "site_moments_μB": {"Mn": 3.37, "Co1": 1.95, "Co2": 2.06}, "spin_polarisation_at_fermi_level_percent": -46, "list_of_orders": [{"order": "parallel spins", "energy_meV_per_magnetic_atom": 0}, {"order": "spins opposed in none of the Co1–Co2 pairs at 2.42 Å, half of the Co1–Mn pairs at 2.46 Å, half of the Co2–Co2 pairs at 2.47 Å and half of the Co2–Mn pairs at 2.81 Å", "energy_meV_per_magnetic_atom": 216}, {"order": "Co opposed to Mn (spins opposed in none of the Co1–Co2 pairs at 2.42 Å, all of the Co1–Mn pairs at 2.46 Å, none of the Co2–Co2 pairs at 2.47 Å and all of the Co2–Mn pairs at 2.81 Å)", "energy_meV_per_magnetic_atom": 296}, {"order": "spins opposed in all of the Co1–Co2 pairs at 2.42 Å, none of the Co1–Mn pairs at 2.46 Å, none of the Co2–Co2 pairs at 2.47 Å and all of the Co2–Mn pairs at 2.81 Å", "energy_meV_per_magnetic_atom": 358}]}, "measured": ["Measured on Co0.75Mn0.25 (alloy, Fm-3m): ordered moment 0.21 μB (for Mn, average moment).", "Measured on Co0.75Mn0.25 (alloy, Fm-3m): saturation moment per atom 0.5 μB (magnetisation)."], "structure": {"cell": {"a": 2.836, "b": 4.03, "c": 8.083}, "sites": [["Mn", "2a", 0, 0, 0], ["Co", "2c", 0.5, 0.5, 0], ["Co", "4j", 0.5, 0, 0.2572]], "relaxed_in": "r²SCAN", "starting_structure": "a calculated one from the Alexandria database"}, "ground_state": {"method": "r²SCAN", "program": "dft", "energy_above_hull_meV_per_atom": 0}, "notes_on_the_results": {"notes": ["By their coarse meshes of k-points, the list's energies can be several meV off.", "The polarisation is averaged over about 0.1 eV, and is negative since it favours the minority spin.", "This is the lowest state found from 14 collinear starts. The list's distances and energies, per Mn or Co atom, are from rougher runs with fewer k-points, on the structure relaxed from parallel spins. With the two compared states relaxed and with the full k-points, the best other state of this shape (spins opposed in none of the Co1–Co2 pairs at 2.42 Å, none of Co1–Mn at 2.46 Å, all of Co2–Co2 at 2.47 Å and none of Co2–Mn at 2.81 Å) lies 281 meV per Mn or Co atom higher. One opposed order ends in a cell of another shape, which differs from this one by a strain of up to 23%, and lies 243 meV per Mn or Co atom above this state. That isn't a coupling of the spins. An order that turns over less often, as with two layers up and two down, or unevenly, as with one spin in four, lies closer to parallel spins, at +192 meV per Mn or Co atom with the full k-points, but isn't counted as the best other state. The list leaves out further states, from +306 up."]}}